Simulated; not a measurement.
{"formula": "Co2MnAl", "space_group": "Fm-3m", "property": "dilute substitutional solute", "of": {"solute": "In"}, "method": {"name": "r²SCAN supercell, relaxed in a fixed cell and corrected for its strain", "program": "dft", "known_error": "In pure non-magnetic metals, plain r²SCAN missed 22 measured heats of solution by 0.13 eV on average and up to 0.5, 32 changes of volume by 0.6 Å³ and up to 3.8, with transition metals' the worst, and 18 bindings with a vacancy by 0.07 eV and up to 0.2, and all three heats at saturation were 0.3 to 0.7 eV too high; no compound was checked; no magnet was checked in this functional."}, "notes": ["One atom of In took the place of one of Al or Co or Mn in a ferromagnetic supercell of 64 atoms that repeats every 9.8 Å, and the atoms were relaxed in the fixed cell. Each of three unlike sites was calculated.", "The remaining notes are on the crystal's structure and ground state.", "r²SCAN puts the magnetic metals Cr, Fe and Co too low in energy beside many of their compounds, so one that has been made can seem unstable, most of all where that element is among its competing phases.", "r²SCAN can give a metal moments that are too large, or that the real one lacks, and can choose the wrong order."], "values": {"replaces": "Al", "heat_of_solution_from_its_element_eV": 0.94, "chemical_potential_of_the_replaced_atom_for_that_heat_from_its_element_eV": -1.0, "heat_of_solution_at_saturation_eV": 0.94, "change_of_volume_Å3_per_solute_atom": 7.7}, "structure": {"cell": {"a": 5.661}, "sites": [["Co", "8c", 0.25, 0.25, 0.25], ["Mn", "4a", 0, 0, 0], ["Al", "4b", 0.5, 0.5, 0.5]], "relaxed_in": "r²SCAN", "starting_structure": "a calculated one from the Materials Project"}, "ground_state": {"method": "r²SCAN", "program": "dft", "energy_above_hull_meV_per_atom": 8, "magnetic_order": "ferromagnetic"}, "notes_on_the_results": {"notes": ["Its heat of solution on Al is 0.94 eV, counted from tetragonal In (space group I4/mmm). That is for the growth of the host that favours the solute most, with a chemical potential, counted from the element at 0 K, of −1.00 eV for Al, in equilibrium with solid CoAl from the Materials Project, solid MnCo₂ from our own calculations and solid Mn₂Co from our own calculations. The heat would be 1.13 eV on Co and 1.41 eV on Mn, in the growth that favours each. None of the compounds of In that were calculated would form first in that growth, so the heat at saturation is the same. The higher the heat at saturation, the less dissolves.", "With the In on Al, relaxing moves the nearest atoms: 8 Co by 0.07 Å outwards; 6 Mn by 0.02 Å outwards. The In stays on the site, and as nearest neighbours has 8 Co at 2.52 Å and 6 Mn at 2.85 Å. By the cell's stress and the host's bulk modulus, each atom of In would swell the crystal by 7.7 Å³, or 68% of a mean atom's volume. For the fixed cell's strain, 0.03 eV has been taken off its energy there. For a large misfit, larger cells changed the heats by up to 0.2 eV in our three tests, and may change them by more. The In has next to no moment. It changes the crystal's net moment by +0.51 μB.", "On Co the In would change the volume by +15.7 Å³, and has 4 Mn at 2.58 Å, 4 Al at 2.63 Å and 6 Co at 2.81 Å. On Mn it would change the volume by +9.5 Å³, and has 8 Co at 2.51 Å and 6 Al at 2.89 Å.", "No site between the atoms was calculated. Each cell was relaxed again after the In had been pushed 0.3 Å off its place, so that no symmetry could hold it. That gained no more than 0.02 eV. A lower form may still have been missed. Zero-point motion and the entropy of vibrations are left out."]}, "run_times": {"this_property": ["Choice of a supercell: 2 s on 16 vCPUs (AMD EPYC).", "r²SCAN single point (4 atoms, 3,456 k-points, spin-polarised): 10 s on 4 vCPUs (AMD EPYC).", "r²SCAN single point, 2 runs (4 atoms, 3,456 k-points, spin-polarised): 10 to 13 s each on 4 vCPUs (AMD EPYC).", "r²SCAN single point, 3 runs (64 atoms, 6×6×6 k-mesh, spin-polarised): 64 s to 1.8 min each on 16 vCPUs (AMD EPYC), summing to 4.0 min.", "r²SCAN relaxation in a fixed cell, 9 runs (64 atoms, 3×3×3 k-mesh, spin-polarised): from 26 s (4 steps) to 3.4 min (5 steps) on 16 vCPUs (AMD EPYC), summing to 14 min.", "Together these used 4.8 vCPU-hours.", "Its runs, timed or not, include those on the perfect crystal, but not any shared ones behind its elements' energies and its competing phases."]}}